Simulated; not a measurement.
{"formula": "Ra2MnGe2O7", "space_group": "P-42_1m", "property": "Bader charges", "method": {"name": "r²SCAN+U (U = 1.7 eV on Mn), with Bader's analysis of the density", "program": "our DFT code", "known_error": "In our tests on over 100 crystals, our DFT code's and VASP's mean charges of an element differed by 0.01 e in the median, and by about 0.3 e at most, in perchlorates, where our DFT code's match a calculation with all the electrons."}, "notes": ["A Bader charge is not an oxidation state: in a salt it's usually smaller, and in an alloy it also counts how the atoms share the space.", "Our own script averages the atoms' charges, and gives any maximum of the density on a bond between two like atoms of a non-metal or metalloid to those atoms.", "The values leave out spin–orbit coupling.", "The remaining notes are on the crystal's structure and ground state.", "Nearly all the compounds of Ra from which the hull is built are copies of like elements' compounds, so a missing competing phase is likelier than usual.", "In our tests on oxides of divalent Mn or Ni, the gap in r²SCAN with a U was mostly too narrow, by up to 1.8 eV.", "r²SCAN+U can choose the wrong magnetic order, or give one to a crystal that really has none."], "structure": {"cell": {"a": 8.624, "c": 5.659}, "sites": [["Ra", "4e", 0.1654, 0.6654, 0.4916], ["Mn", "2a", 0, 0, 0], ["Ge", "4e", 0.3619, 0.8619, 0.0402], ["O", "2c", 0, 0.5, 0.8476], ["O", "4e", 0.3617, 0.8617, 0.7352], ["O", "8f", 0.0775, 0.1911, 0.8164]], "relaxed_in": "r²SCAN+U (U = 1.7 eV on Mn)", "starting_structure": "a guess, made by putting other elements into another crystal's structure, with its cell estimated from like compounds, by learned potentials and a fit to DFT's volumes"}, "values": {"mean_charges_e": {"Ra": 1.68, "Mn": 1.5, "Ge": 2.4, "O": -1.38}, "mean_basin_volumes_Å3": {"Ra": 28.9, "Mn": 13.2, "Ge": 8.5, "O": 17.3}}, "ground_state": {"method": "r²SCAN+U", "program": "our DFT code", "energy_above_hull_meV_per_atom": 0, "magnetic_order": "antiferromagnetic"}, "run_times": {"this_property": ["Our DFT code, r²SCAN+U single point with Bader charges (24 atoms, 90 k-points, spin-polarised): 52 s on 16 vCPUs (Intel Xeon)."]}}